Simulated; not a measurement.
{"formula": "LaRu2Ga2C", "space_group": "P4/mmm", "property": "Mössbauer parameters", "of": {"nucleus": "99Ru"}, "method": {"name": "r²SCAN", "program": "dft", "known_error": "In our tests its isomer shifts missed 11 measured ones by 0.06 mm/s on average, of a range of 1.9."}, "notes": ["The parameters are for atoms at rest. Velocities are for the γ ray of 89.4 keV. The coupling is eQVzz, for the excited level's tabulated quadrupole moment Q of +231 mb (Stone, IAEA, INDC(NDS)-0833, 2021).", "The isomer shift is against Ru metal, from the density at the nucleus by a straight line that is fitted to the measured shifts of 11 sites. Four of those are complex ions, which we calculated in salts of our own choice. We haven't compared this nucleus's calculated couplings with measured ones."], "structure": {"cell": {"a": 4.117, "c": 5.69}, "sites": [["La", "1a", 0, 0, 0], ["Ru", "2e", 0, 0.5, 0.5], ["Ga", "2h", 0.5, 0.5, 0.2267], ["C", "1b", 0, 0, 0.5]], "relaxed_in": "r²SCAN", "starting_structure": "a calculated one, made by putting other elements into a structure from the Materials Project or the Crystallography Open Database and relaxing it with the learned potential PET-OMat"}, "values": {"sites": {"Ru": {"isomer_shift_mm_per_s": -0.39, "quadrupole_coupling_mm_per_s": 0.32, "Vzz_1e21_V_per_m2": 4.16, "asymmetry": 0.04, "Vzz_axis": "at right angles to c"}}}, "ground_state": {"method": "r²SCAN", "program": "dft", "energy_above_hull_meV_per_atom": 0, "magnetic_order": "none"}, "notes_on_the_results": {"notes": ["By Löwdin's projections, Ru's d orbitals hold 7.25 electrons, and dxy + dx²−y² − (dxz + dyz)/2 − dz² is −0.11, with z along the axis of Vzz. These counts move charge from anions to cations, so they compare only between sites with like neighbours, and to about 0.03 electron. A positive imbalance makes Vzz more positive, but uneven p orbitals, which aren't counted, often outweigh it."]}, "run_times": {"this_property": ["r²SCAN single point with electric field gradients (6 atoms, 3,920 k-points): 12 s on 16 vCPUs (AMD EPYC).", "r²SCAN single point with electric field gradients (6 atoms, 1,936 k-points): 22 s on 4 vCPUs (AMD EPYC).", "r²SCAN single point (6 atoms, 864 k-points): 16 s on 4 vCPUs (AMD EPYC).", "Together these used 5.7 vCPU-minutes."]}}